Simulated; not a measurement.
{"formula": "C14H12Br2N8O4Pd", "space_group": "P-1", "property": "effective masses", "method": {"name": "r²SCAN+rVV10 without spin–orbit coupling or phonons, as the bare bands' conductivity masses, averaged over each edge's carriers at 300 K", "program": "The DFT code and BoltzTraP2 26.3.1"}, "notes": ["A carrier's mass is the harmonic mean over directions.", "The distance to the next band is the least at one k-point, among the states within 0.1 eV of the edge.", "A density-of-states mass gives the effective density of states at 300 K, and can lie under the conductivity mass where a band isn't parabolic.", "Values are capped at 50 mₑ. A heavier mass is only rough, and the interpolation's noise can make it far too light.", "Coordinates of k are in the reciprocal axes of the conventional cell."], "caution": "Some of these results are doubtful; see the notes after them.", "structure": {"cell": {"a": 6.5, "b": 7.519, "c": 10.476, "alpha": 93.54, "beta": 108.45, "gamma": 111.07}, "sites": [["Pd", "1a", 0, 0, 0], ["C", "2i", 0.0714, 0.2888, 0.2651], ["C", "2i", 0.274, 0.3524, 0.2203], ["C", "2i", 0.2794, 0.599, 0.435], ["C", "2i", 0.34, 0.5306, 0.8461], ["C", "2i", 0.3402, 0.1554, 0.5531], ["C", "2i", 0.4701, 0.2932, 0.085], ["C", "2i", 0.4688, 0.5295, 0.2869], ["O", "2i", 0.1011, 0.8646, 0.7801], ["O", "2i", 0.2754, 0.7027, 0.5287], ["N", "2i", 0.0957, 0.4223, 0.3712], ["N", "2i", 0.2779, 0.2392, 0.1179], ["N", "2i", 0.3397, 0.4117, 0.7473], ["N", "2i", 0.4685, 0.6497, 0.3916], ["H", "2i", 0.0406, 0.6184, 0.5915], ["H", "2i", 0.171, 0.1671, 0.5304], ["H", "2i", 0.1848, 0.4835, 0.8748], ["H", "2i", 0.3542, 0.0946, 0.461], ["H", "2i", 0.359, 0.0644, 0.6295], ["H", "2i", 0.4718, 0.1986, 0.0034], ["Br", "2i", 0.1967, 0.8, 0.1197]], "relaxed_in": "r²SCAN+rVV10", "starting_structure": "a measured one from the Crystallography Open Database"}, "values": {"electron_mass_mₑ": 3.4, "electron_masses_by_direction_mₑ": {"at 6° from [110]": 1.8, "at 13° from c": 3.6, "at 18° from [1−10]": 30}, "electron_density_of_states_mass_mₑ": 5.8, "effective_density_of_conduction_states_at_300_K_per_cm3": 3.5e+20, "conduction_bottom_at": "near k = (0.28, 0.15, 0.09)", "distance_to_the_next_conduction_band_eV": 0.26, "hole_mass_mₑ": "over 50", "hole_masses_by_direction_mₑ": {"at 13° from [1−10]": 45, "at 6° from [110]": "over 50", "at 6° from the normal to the ab plane": "over 50"}, "hole_density_of_states_mass_mₑ": 18, "effective_density_of_valence_states_at_300_K_per_cm3": 1.9e+21, "valence_top_at": "zone-boundary point k = (0.5, 0, −0.5)", "distance_to_the_next_valence_band_eV": 0.2}, "ground_state": {"method": "r²SCAN+rVV10", "program": "dft", "energy_above_hull_meV_per_atom": 190, "magnetic_order": "none"}, "notes_on_the_results": {"notes": ["Holes, whose edge lies at the zone-boundary point k = (0.5, 0, −0.5): 45.2 mₑ at 13° from [1−10], 110 at 6° from [110] and 370 at 6° from the normal to the ab plane, with a harmonic mean of 88. Their density-of-states mass, with all bands and valleys, is 17.9 mₑ. At the edge's own wavevector, the next band lies 0.25 eV lower. Among the states within 0.1 eV of the edge, that vertical distance falls to about 0.20 eV.", "HSE06 puts the valence top at zone-boundary point k = (−0.5, 0.5, 0.5), so the holes' masses may differ from these.", "The gap of these bands, 1.46 eV, is well under HSE06's with spin–orbit coupling, 2.66, so their edges may be other states than the real ones, or have other shapes.", "The remaining notes are on the crystal's structure and ground state.", "Its volume ends 6% smaller than in the measured structure from which it began. The calculation leaves out thermal and zero-point expansion.", "In our tests on crystals of molecules, so narrow a gap in r²SCAN+rVV10 was typically 25 to 40% narrower than HSE06's."], "on_the_method": {"known_error": "We have no test on crystals of molecules or on bands as narrow as its electrons' and holes', whose masses depend strongly on the functional, and whose real carriers often hop as small polarons."}}, "run_times": {"this_property": ["r²SCAN+rVV10 single point with band energies, 5 runs (41 atoms, 24 k-points): from 7 s (bands at 1 k-point) to 35 s (bands at 320 k-points) on 16 vCPUs, summing to 2.0 min.", "BoltzTraP2, band interpolation and Boltzmann transport (41 atoms, 5 bands, 343 irreducible k-points): 4 s on 4 vCPUs (AMD EPYC).", "Together these used 32 vCPU-minutes."]}}